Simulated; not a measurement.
{"formula": "Nb3Mn2Al3", "space_group": "Immm", "property": "magnetic moments under pressure", "method": {"name": "r²SCAN, from cells of slightly less and more volume with the shape and atoms relaxed, at 0 K", "program": "dft", "known_error": "In our tests of r²SCAN on three strongly magnetic metals, the net moment's fall with pressure was within 12% of the measured one in two of them, but three times too small in YFe₂, and in 29 crystals whose d ln m/d ln V was 1 or more, another meta-GGA found no magnetic order in half, and typically differed by a factor of two in the rest."}, "notes": ["The remaining notes are on the crystal's structure and ground state.", "r²SCAN can give a metal moments that are too large, or that the real one lacks, and can choose the wrong order."], "structure": {"cell": {"a": 4.107, "b": 4.068, "c": 15.234}, "sites": [["Nb", "2a", 0, 0, 0], ["Nb", "4j", 0.5, 0, 0.3704], ["Mn", "4i", 0, 0, 0.249], ["Al", "2c", 0.5, 0.5, 0], ["Al", "4j", 0.5, 0, 0.1364]], "relaxed_in": "r²SCAN", "starting_structure": "a calculated one from the Alexandria database"}, "values": {"log_moment_slope_with_log_volume": 1.34, "hydrostatic_bulk_modulus_GPa": 120}, "ground_state": {"method": "r²SCAN", "program": "dft", "energy_above_hull_meV_per_atom": 66, "magnetic_order": "antiferromagnetic"}, "notes_on_the_results": {"notes": ["With 2% less and more volume (steps of 0.02 in ln V), and the shape and atoms relaxed, in the same magnetic order, the pressure changes by +2.46 and −2.36 GPa, which is a bulk modulus of 120 GPa. Each 1% of volume changes a by 0.19%, b by 0.02% and c by 0.79%.", "The integral of the spin density's size, which is 1.05 μB per atom, changes by −2.89% when squeezed and by +2.46% when stretched, so d ln m/d ln V is 1.34."]}, "run_times": {"this_property": ["r²SCAN relaxation in a fixed cell, 8 runs (16 atoms, 336 k-points, spin-polarised): from 29 s (2 steps) to 76 s (4 steps) on 16 vCPUs, summing to 6.7 min."]}}